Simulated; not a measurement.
{"formula": "Lu2PoO2", "space_group": "I4/mmm", "property": "relaxed structure and formation energy", "method": {"name": "r²SCAN", "program": "our DFT code", "known_error": "On oxides and halides in our tests, it missed measured formation enthalpies by 0.07 eV per atom and volumes by 1% on average."}, "notes": ["A learned potential took the relaxation's first steps, and DFT finished it. No distortion of lower symmetry was looked for, except any that an order of spins or orbitals brings, so the crystal may be unstable against one.", "The values with spin–orbit coupling rest on a further run, with no atom moved. All the others leave it out. In our tests on six compounds, our DFT code and VASP differed by 0.01 eV per atom on average in the coupling's effect on the formation energy.", "The hull is built from a list of measured and predicted phases of these elements, in the same method. Most of those were relaxed by a learned potential and then loosely by DFT, which in a few left the potential's cell as it was.", "Without spin–orbit coupling, which lowers free atoms of Tl, Pb, Bi and Po, the cohesive energy is too high.", "The density takes Po's mass number as 209.", "Our list of phases has no other structure of this formula, so none was compared.", "Nearly all the compounds of Po from which the hull is built are copies of like elements' compounds, so a missing competing phase is likelier than usual.", "Polonium has no stable isotope, so this crystal is radioactive.", "With spin–orbit coupling a gap in r²SCAN is usually too narrow, so it needn't be nearer the real one than the gap without."], "caution": "Some of these results are doubtful; see the notes after them.", "values": {"formation_energy_eV_per_atom": -3.04, "energy_above_hull_meV_per_atom": 0, "cohesive_energy_eV_per_atom": 6.34, "band_gap_eV": 0.64, "gap_is_direct": false, "least_direct_gap_eV": 2.0, "density_g_per_cm3": 10.48, "volume_Å3_per_atom": 18.73, "magnetic_order": "none", "formation_energy_with_spin_orbit_eV_per_atom": -2.99, "band_gap_with_spin_orbit_eV": 0.52, "least_direct_gap_with_spin_orbit_eV": 1.29, "dimensions_of_bonding": 3, "is_polar": false, "nearest_neighbours_Å": {"Lu–O": 2.2, "Lu–Po": 3.44}, "neighbours": {"Lu": "4 O at 2.20 Å, 4 Po at 3.44 Å and 4 Lu at 3.45 Å", "Po": "8 Lu at 3.44 Å", "O": "4 Lu at 2.20 Å"}, "shortest_distances_of_other_pairs_Å": {"Po–Po": 3.89}, "lowest_mixture_of_other_formulas": [{"formula": "Lu2O3", "space_group": "Ia-3", "share_of_atoms": 0.667, "formation_energy_eV_per_atom": -3.86, "structure_is_from": "the Materials Project"}, {"formula": "Lu2Po3", "space_group": "Fddd", "share_of_atoms": 0.333, "formation_energy_eV_per_atom": -1.22, "structure_is_by_analogy": true}], "energy_above_that_mixture_meV_per_atom": -60}, "structure": {"cell": {"a": 3.887, "c": 12.398}, "sites": [["Lu", "4e", 0, 0, 0.3338], ["Po", "2a", 0, 0, 0], ["O", "4d", 0, 0.5, 0.25]], "relaxed_in": "r²SCAN", "before_relaxation": {"source": "a guess, made by putting other elements into another crystal's structure, with its cell estimated from like compounds, by learned potentials and a fit to DFT's volumes", "space_group": "I4/mmm", "cell": {"a": 3.897, "c": 12.318}, "sites": [["Lu", "4e", 0, 0, 0.3344], ["Po", "2a", 0, 0, 0], ["O", "4d", 0, 0.5, 0.25]]}}, "notes_on_the_results": {"notes": ["With a gap as narrow as this crystal's, r²SCAN can put the wrong valley lowest, as it does in Ge.", "Through its 4 O, Lu shares edges with 4 Lu, and corners with 4 Lu (Lu–O–Lu 124°). That count leaves out Po.", "The formation energy is relative to hcp Lu (ferromagnetic in r²SCAN, unlike the real metal; the moments lower that metal by about 25 meV per Lu atom), simple cubic Po and O₂ molecules.", "The relaxed crystal is itself among the listed phases, one built by analogy with a form of Er₂O₂Te.", "No moments survive from a start with parallel spins.", "The band gap is indirect, from a point near k = (0.47, 0, 0.07) to the zone-boundary point k = (0.5, 0.5, 0). The least direct gap lies at the zone-boundary point k = (0, 0, 1). Here k is in the reciprocal axes of the conventional cell.", "Spin–orbit coupling narrows the gap in r²SCAN little, if at all. In our tests on such compounds of Pb, Bi or Po, that gap was typically 20 to 30% narrower than HSE06's, which may itself be too wide."]}, "run_times": {"relaxation_and_ground_state": ["The learned potential PET-MAD, first guess at the structure, which DFT may not use (5 atoms): 9 s on 4 vCPUs (Intel Xeon).", "Our DFT code, r²SCAN single point, 4 runs (5 atoms): from 6 s (147 k-points) to 18 s (400 k-points) on 4 vCPUs (Intel Xeon), summing to 57 s.", "Our DFT code, r²SCAN relaxation (5 atoms, 243 k-points, 8 steps): 77 s on 4 vCPUs (Intel Xeon).", "Our DFT code, r²SCAN single point with band energies, 3 runs (5 atoms, 243 k-points): from 7 s (bands at 10 k-points) to 19 s (bands at 129 k-points) on 4 vCPUs (Intel Xeon), summing to 40 s.", "Our DFT code, r²SCAN+SOC single point with band energies (5 atoms, 147 k-points, bands at 10 k-points): 36 s on 4 vCPUs (Intel Xeon).", "Our DFT code, r²SCAN+SOC single point with band energies (5 atoms, 147 k-points, with a search for the band edges over many further k-points): 95 s on 16 vCPUs (Intel Xeon).", "Together these used 40 vCPU-minutes."]}}